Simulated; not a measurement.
{"subject": "A step of wet etching: the Si–C bond of Si(OH)₃–CH₂OH, attacked in water by OH⁻, with 3 further water molecules", "context": "The cluster is a free molecule that stands for one site of a low-k film, as made or after a plasma, with no lattice to hold it. The etchant is met in TMAH, KOH and ammonia baths. Clusters and etchants are crossed systematically, so this needn't be a workable etch, and one step's rate isn't a film's etch rate.", "cluster_smiles": "O[Si:1](O)(O)[CH2:2]O", "etchant_smiles": "[OH-:3]", "numbered_atoms": "1 is the centre, 2 leaves it, and 3 or an atom like it attacks. Protons on N, O, S and halogens are free to move, so the names are of the starting forms.", "total_charge": -1, "method": {"search": "A learned potential (OrbMol-v2), with a correction for the solvent that we fitted to DFT, searched at random for the complexes, intermediates and saddles, with protons passing directly or by way of the other molecules. It kept only paths on which the named etchant breaks the named bond, though a water may bind the centre too, and which leave the cluster's other bonds whole. So an attack by another of the molecules, on another bond or on a capping group may be faster. Most of that search ran on a quicker network that we taught to copy the potential, which then refined the lowest. All structures are closed shells, so no path by way of radicals, or of the solid's own electrons and holes, was searched.", "structures_and_vibrations": "B3LYP-D4 in PySCF, in a C-PCM continuum of water with SMD's radii (but at least 2 Å for metals), then converged the lowest candidates, followed each saddle downhill to both its ends by relaxations in short steps, and gave the vibrations, by differences of its forces. Its basis is def2-SVP on H to F, and def2-TZVP on heavier atoms without the main groups' f functions, with diffuse functions on N, chalcogens and halogens. Every structure, vibration and energy here is from DFT or beyond. ", "energies": "Final energies are single points by PySCF, in the def2-TZVPD basis with density fitting, in SMD's continuum of water at 25 °C, with SMD18's radii for Br and I and at least 2 Å for each metal. Elements past Kr have def2's scalar-relativistic core potentials, and there is no other relativity, no spin–orbit coupling and no counterpoise correction. The second continuum is C-PCM, with 1.2 times the van der Waals radii (1.32 Å for H, and at least 2.4 Å for metals) and no surface tensions. The values in a vacuum are on the same structures. There most ions with two or more negative charges don't bind their last electrons, which only the basis holds in. CCSD(T) is a composite estimate of its basis limit in a vacuum, with ωB97M-V's solvation energy added: Hartree–Fock in quadruple zeta, MP2's correlation extrapolated from triple and quadruple zeta (both by PySCF), and Psi4's DLPNO-CCSD(T) less its local MP2 in triple zeta, with its normal cut-offs, but for a tight one on pairs and looser ones on triples. The bases are jun-cc-pV(n+d)Z for H, B to F and Al to Cl, cc-pwCVnZ for the d block, and aug-cc-pwCVnZ less its highest diffuse shell for the heavier p block, with core potentials from Cu on. The d block's outer cores and the heavier p block's d shells are correlated, and other cores are frozen. On 14 small reactions of ours, the local approximation was 0.014 eV (0.6% of their mean size) from canonical CCSD(T) on average, and at most 0.04 eV (3%), and bound every complex a little too weakly.", "charges_and_bond_orders": "Charges, Wiberg's bond orders (both in intrinsic atomic orbitals) and frontier levels are ωB97M-V's in SMD. Atoms are numbered by their lines in that point's own structure, and angles are in degrees.", "free_energies": "A free energy adds to each method's energy the zero-point and thermal terms of a rigid rotor and harmonic oscillator, with Grimme's free-rotor entropy for soft modes, at 1 mol/L. Each state is the lowest arrangement that was found for it, with no symmetry number or entropy of conformers, so values are for one bond. Changes of conformer and of hydrogen bonds, the moves of protons away from an intermediate's centre or within the reactants' and products' complexes, and a metal's uptake of water are all taken to be fast.", "barriers_and_rates": "The barrier is the largest rise in free energy along the path, from the separate reactants, their complex, or any intermediate that is reached before that rise's top. B3LYP-D4, with estimated thermal terms, judges which minima off the path are so reached. But where such a minimum seemed deep enough to raise the barrier, and its way in lay within about 30 kJ/mol of that top, ωB97M-V at 25 °C settles it for all methods. Every method's barrier is along the path that is lowest by ωB97M-V, which needn't be its own lowest. Rates are Eyring's, with no tunnelling or recrossing. The continuum is that of pure water at 25 °C at every temperature, which is a rough stand-in for a hot or concentrated bath, and its own entropy is counted in the energy. Bringing molecules together costs a gas's entropy here, so a barrier from the separate reactants probably grows too fast with temperature, by roughly 15 kJ/mol in 100 K, and these rates give no reliable activation energy."}, "known_errors": "These calculations missed their check against measurements, in every method. On 31 measured rates of molecules in water, ωB97M-V's barriers are 13 kJ/mol (17%) off on average, which is over a hundredfold in rate. It orders 49 of 53 clearly different pairs of molecules' rates rightly, but its differences are about as far off as the measured ones are large. Against 19 etch rates of Si, Ge and their compounds, each taken as one site's barrier, it's 27 kJ/mol (30%) off, and orders only 16 of 21 clear pairs rightly, so it doesn't predict selectivities. Its 22 activation energies are 30 kJ/mol (51%) too low on average. No molecule tested an oxidation, fluoride's attack on Si, or any bond of Si or Ge but Si–O, and nothing tested HfO₂, ZrO₂, a low-k film or any III–V compound but AlN. Water's own path also runs in such a bath, so a barrier above water's doesn't mean that this etchant slows the step. In our own tests, three new searches in place of the one, with an earlier and less thorough way of following them up, moved 102 barriers by 4 kJ/mol (6%) on average, 13 of them by over 10, and by at most 26. Converging and vibrating the structures again in a triple-zeta basis on every atom moved 21 smaller cases' barriers by 1.2 kJ/mol (1.4%) on average, and by at most 4. The forces leave out the grid's response. Adding it, on a finer grid, moved 34 structures' free energies by 0.3 kJ/mol on average (0.4% of a typical barrier), and by at most 3.", "separate_reactants": {"about": "The zero of every level is the cluster alone at 1 mol/L, and the etchant together with its waters at 1 mol/L, each in the continuum.", "cluster": {"centre": "Si3", "centre's_charge": 1.87, "centre's_neighbours": [{"atoms": "Si3–C2", "group": "CH₂(O), which leaves", "length_ang": 1.866, "bond_order": 0.75, "charge": -0.49}, {"atoms": "Si3–O4", "group": "OH", "length_ang": 1.641, "bond_order": 0.76, "charge": -0.91, "hydrogen_bonds_accepted": 0, "angle_from_the_leaving_atom": 107}, {"atoms": "Si3–O5", "group": "OH", "length_ang": 1.642, "bond_order": 0.74, "charge": -0.92, "hydrogen_bonds_accepted": 0, "angle_from_the_leaving_atom": 112}, {"atoms": "Si3–O6", "group": "OH", "length_ang": 1.647, "bond_order": 0.75, "charge": -0.92, "hydrogen_bonds_accepted": 0, "angle_from_the_leaving_atom": 112}], "highest_filled_eV": -10.588, "lowest_empty_eV": 0.707}, "etchant_with_its_waters": {"molecules": "OH⁻ + 3 H₂O", "highest_filled_eV": -9.85}}, "mechanism": "associative: the centre takes a new group, and the bond breaks afterwards", "lowest_path_found": [{"point": "the reactants' complex", "molecules": "SiCH₅O₄⁻ + 4 H₂O", "free_energy_at_25_C_kJ_per_mol": {"ωB97M-V": -7.3, "PBE0-D3(BJ)": -11.3, "r²SCAN-D4": -16.4, "LC-ωPBE-D3(BJ)": -1.0, "CCSD(T)": -8.5, "ωB97M-V in C-PCM": -12.8}, "energy_without_thermal_terms_by_ωB97M-V_kJ_per_mol": -88.7, "centre": "Si2", "centre's_charge": 1.77, "centre's_neighbours": [{"atoms": "Si2–C5", "group": "CH₂(O), which leaves", "length_ang": 1.898, "bond_order": 0.71, "charge": -0.5}, {"atoms": "Si2–O1", "group": "OH", "length_ang": 1.658, "bond_order": 0.72, "charge": -0.96, "hydrogen_bonds_accepted": 0, "angle_from_the_leaving_atom": 110}, {"atoms": "Si2–O3", "group": "O", "length_ang": 1.596, "bond_order": 0.96, "charge": -1.09, "hydrogen_bonds_accepted": 2, "angle_from_the_leaving_atom": 111}, {"atoms": "Si2–O4", "group": "OH", "length_ang": 1.674, "bond_order": 0.69, "charge": -0.93, "hydrogen_bonds_accepted": 0, "angle_from_the_leaving_atom": 106}]}, {"point": "saddle 1", "what": "Between the two ends of its descents, Si2–O8 forms.", "unstable_mode_per_cm": "194i", "that_mode_mostly_changes": ["Si2–O8"], "free_energy_at_25_C_kJ_per_mol": {"ωB97M-V": 37.5, "PBE0-D3(BJ)": 38.5, "r²SCAN-D4": 32.1, "LC-ωPBE-D3(BJ)": 44.8, "CCSD(T)": 40.3, "ωB97M-V in C-PCM": 29.9}, "energy_without_thermal_terms_by_ωB97M-V_kJ_per_mol": -42.8, "centre": "Si2", "centre's_charge": 1.76, "centre's_neighbours": [{"atoms": "Si2–C5", "group": "CH₂(O), which leaves", "length_ang": 1.894, "bond_order": 0.75, "charge": -0.47}, {"atoms": "Si2–O1", "group": "OH", "length_ang": 1.697, "bond_order": 0.65, "charge": -0.95, "hydrogen_bonds_accepted": 0, "angle_from_the_leaving_atom": 95}, {"atoms": "Si2–O3", "group": "OH", "length_ang": 1.658, "bond_order": 0.74, "charge": -0.93, "hydrogen_bonds_accepted": 0, "angle_from_the_leaving_atom": 117}, {"atoms": "Si2–O4", "group": "OH", "length_ang": 1.672, "bond_order": 0.72, "charge": -0.92, "hydrogen_bonds_accepted": 0, "angle_from_the_leaving_atom": 122}, {"atoms": "Si2–O8", "group": "OH", "length_ang": 2.328, "bond_order": 0.23, "charge": -0.93, "hydrogen_bonds_accepted": 2, "angle_from_the_leaving_atom": 82}]}, {"point": "intermediate 1", "what": "an adduct", "molecules": "SiCH₇O₅⁻ + 3 H₂O", "free_energy_at_25_C_kJ_per_mol": {"ωB97M-V": 7.2, "PBE0-D3(BJ)": 13.5, "r²SCAN-D4": 6.4, "LC-ωPBE-D3(BJ)": 15.0, "CCSD(T)": 7.0, "ωB97M-V in C-PCM": 4.1}, "energy_without_thermal_terms_by_ωB97M-V_kJ_per_mol": -80.6, "centre": "Si2", "centre's_charge": 1.76, "centre's_neighbours": [{"atoms": "Si2–C5", "group": "CH₂(O), which leaves", "length_ang": 1.909, "bond_order": 0.71, "charge": -0.49}, {"atoms": "Si2–O1", "group": "OH", "length_ang": 1.771, "bond_order": 0.56, "charge": -0.97, "hydrogen_bonds_accepted": 0, "angle_from_the_leaving_atom": 92}, {"atoms": "Si2–O3", "group": "OH", "length_ang": 1.823, "bond_order": 0.5, "charge": -0.9, "hydrogen_bonds_accepted": 2, "angle_from_the_leaving_atom": 91}, {"atoms": "Si2–O4", "group": "OH", "length_ang": 1.696, "bond_order": 0.69, "charge": -0.93, "hydrogen_bonds_accepted": 0, "angle_from_the_leaving_atom": 122}, {"atoms": "Si2–O7", "group": "OH", "length_ang": 1.712, "bond_order": 0.64, "charge": -0.89, "hydrogen_bonds_accepted": 1, "angle_from_the_leaving_atom": 115}]}, {"point": "saddle 2", "what": "Between the two ends of its descents, Si2–C5 breaks and H13 moves from O4 to C5.", "unstable_mode_per_cm": "345i", "that_mode_mostly_changes": ["C5–H13", "Si2–C5"], "free_energy_at_25_C_kJ_per_mol": {"ωB97M-V": 103.0, "PBE0-D3(BJ)": 108.8, "r²SCAN-D4": 100.6, "LC-ωPBE-D3(BJ)": 120.3, "CCSD(T)": 105.0, "ωB97M-V in C-PCM": 92.9}, "energy_without_thermal_terms_by_ωB97M-V_kJ_per_mol": 25.5, "centre": "Si2", "centre's_charge": 1.88, "centre's_neighbours": [{"atoms": "Si2–C5", "group": "CH₂(O), which leaves", "length_ang": 2.738, "bond_order": 0.19, "charge": -0.61}, {"atoms": "Si2–O1", "group": "OH", "length_ang": 1.654, "bond_order": 0.73, "charge": -0.92, "hydrogen_bonds_accepted": 0, "angle_from_the_leaving_atom": 84}, {"atoms": "Si2–O3", "group": "OH", "length_ang": 1.655, "bond_order": 0.72, "charge": -0.91, "hydrogen_bonds_accepted": 1, "angle_from_the_leaving_atom": 79}, {"atoms": "Si2–O4", "group": "OH", "length_ang": 1.666, "bond_order": 0.7, "charge": -0.93, "hydrogen_bonds_accepted": 1, "angle_from_the_leaving_atom": 74}, {"atoms": "Si2–O9", "group": "OH", "length_ang": 1.668, "bond_order": 0.69, "charge": -0.93, "hydrogen_bonds_accepted": 0, "angle_from_the_leaving_atom": 178}], "other_changing_bonds": [{"atoms": "C5–H13", "length_ang": 1.924, "bond_order": 0.12}]}, {"point": "the products' complex", "molecules": "SiH₃O₄⁻ + CH₄O + 3 H₂O", "free_energy_at_25_C_kJ_per_mol": {"ωB97M-V": -122.9, "PBE0-D3(BJ)": -121.4, "r²SCAN-D4": -132.9, "LC-ωPBE-D3(BJ)": -114.6, "CCSD(T)": -125.4, "ωB97M-V in C-PCM": -131.8}, "energy_without_thermal_terms_by_ωB97M-V_kJ_per_mol": -196.7, "centre": "Si2", "centre's_charge": 1.87, "centre's_neighbours": [{"atoms": "Si2–C5", "group": "CH₃(O), which leaves", "length_ang": 4.224, "bond_order": 0, "charge": -0.21}, {"atoms": "Si2–O1", "group": "OH", "length_ang": 1.653, "bond_order": 0.72, "charge": -0.95, "hydrogen_bonds_accepted": 0}, {"atoms": "Si2–O3", "group": "OH", "length_ang": 1.674, "bond_order": 0.68, "charge": -0.94, "hydrogen_bonds_accepted": 0}, {"atoms": "Si2–O4", "group": "OH", "length_ang": 1.654, "bond_order": 0.72, "charge": -0.96, "hydrogen_bonds_accepted": 0}, {"atoms": "Si2–O7", "group": "O", "length_ang": 1.589, "bond_order": 0.94, "charge": -1.09, "hydrogen_bonds_accepted": 2}]}], "barrier": {"at_25_C_kJ_per_mol": {"ωB97M-V": 110.3, "PBE0-D3(BJ)": 120.1, "r²SCAN-D4": 117.0, "LC-ωPBE-D3(BJ)": 121.3, "CCSD(T)": 113.6, "ωB97M-V in C-PCM": 105.7}, "range_over_the_methods_kJ_per_mol": 15.6, "that_range_as_percent_of_ωB97M-V's_barrier": 14, "by_ωB97M-V_it_runs": "from the reactants' complex to saddle 2", "its_parts_by_ωB97M-V_kJ_per_mol": {"energy_in_a_vacuum": 97.5, "the_continuum": 16.6, "zero_point_energy": -5.3, "thermal_enthalpy": -1.1, "minus_T_times_entropy": 2.6}, "the_same_rise_by_the_structures'_B3LYP-D4_kJ_per_mol": 138.9}, "rates": [{"celsius": 25, "barrier_by_ωB97M-V_kJ_per_mol": 110.3, "log10_of_the_rate_per_second_with_1_mol_per_L_of_etchant": {"ωB97M-V": -6.5, "PBE0-D3(BJ)": -8.2, "r²SCAN-D4": -7.7, "LC-ωPBE-D3(BJ)": -8.5, "CCSD(T)": -7.1, "ωB97M-V in C-PCM": -5.7}, "log10_of_the_dilute_rate_constant_from_the_separate_reactants_by_ωB97M-V_L_per_mol_s": -5.3}, {"celsius": 80, "barrier_by_ωB97M-V_kJ_per_mol": 114.8, "log10_of_the_rate_per_second_with_1_mol_per_L_of_etchant": {"ωB97M-V": -4.1, "PBE0-D3(BJ)": -5.0, "r²SCAN-D4": -4.5, "LC-ωPBE-D3(BJ)": -6.7, "CCSD(T)": -4.4, "ωB97M-V in C-PCM": -2.8}}], "net_reaction": {"about": "That bond's reaction with the neutral reagent, between separate molecules in the continuum with no explicit water, each at 1 mol/L but for water, which is pure. Against eight measured equilibria, ωB97M-V's net reactions are 28 kJ/mol (109%) too favourable for the four in which HF replaces a borate's OH, and 6 (47%) off on average for the rest.", "smiles": "O + OC[Si](O)(O)O >> CO + O[Si](O)(O)O", "free_energy_at_25_C_kJ_per_mol": {"ωB97M-V": -118.3, "PBE0-D3(BJ)": -114.0, "r²SCAN-D4": -122.8, "LC-ωPBE-D3(BJ)": -114.7, "CCSD(T)": -119.9, "ωB97M-V in C-PCM": -124.0}, "energy_without_thermal_terms_by_ωB97M-V_kJ_per_mol": -108.9}, "starts_in_the_search": 7888, "series": ["Si(OH)₃ bound to an organic group, in which what changes is the group that leaves", "Si(OH)₃–CH₂OH with each etchant"], "structures_ang": {"the separate cluster": ["O -1.852 -0.685 -0.573", "C -0.728 0.120 -0.962", "Si 0.519 0.175 0.426", "O -0.168 1.027 1.649", "O 1.890 0.963 -0.014", "O 0.987 -1.332 0.895", "H -2.470 -0.739 -1.317", "H -1.045 1.150 -1.213", "H -0.238 -0.293 -1.863", "H 0.285 1.082 2.504", "H 2.515 0.527 -0.614", "H 0.305 -1.996 1.083"], "the reactants' complex": ["O 0.516 0.708 -2.020", "Si -0.452 -0.507 -1.440", "O -1.656 -0.002 -0.523", "O -0.919 -1.217 -2.882", "C 0.598 -1.807 -0.539", "O 0.906 -1.492 0.840", "O -1.607 -1.014 1.873", "O 2.403 0.686 1.402", "O -1.559 2.400 0.532", "O 1.112 2.599 -0.126", "H 0.761 1.421 -1.379", "H -1.732 -0.634 0.941", "H -1.529 -1.965 -2.809", "H 1.564 -1.933 -1.055", "H 0.097 -2.793 -0.584", "H 0.057 -1.373 1.327", "H -2.153 -1.813 1.904", "H 1.883 -0.129 1.167", "H 3.299 0.516 1.076", "H -1.746 2.279 1.474", "H -1.623 1.474 0.130", "H 0.186 2.618 0.218", "H 1.595 1.979 0.472"], "saddle 1": ["O 1.360 -1.308 2.660", "Si 1.299 -0.622 1.109", "O 0.297 -1.712 0.363", "O 2.929 -0.758 0.766", "C 0.516 1.008 1.673", "O -0.099 1.786 0.637", "O -0.131 -1.214 -2.401", "O 1.264 0.434 -0.965", "O -2.735 -0.177 -2.198", "O -2.630 0.979 0.280", "H 1.919 -2.094 2.745", "H 0.122 -1.603 -0.596", "H 3.149 -0.499 -0.140", "H -0.247 0.757 2.429", "H 1.285 1.607 2.199", "H 0.365 1.429 -0.195", "H -1.040 -0.840 -2.392", "H 0.450 -0.490 -2.010", "H 2.050 0.939 -1.216", "H -2.716 0.259 -1.308", "H -2.934 0.537 -2.822", "H -2.780 0.297 0.952", "H -1.692 1.287 0.429"], "intermediate 1": ["O -1.527 -1.440 -1.746", "Si -0.117 -0.429 -1.389", "O 1.326 0.655 -1.134", "O 0.376 -0.589 -3.004", "C 0.489 -1.623 -0.030", "O 1.611 -1.152 0.751", "O -1.136 0.836 -0.849", "O 1.368 2.475 0.924", "O 0.416 0.440 2.696", "O -2.189 0.331 1.632", "H -2.162 -1.492 -1.020", "H 1.899 0.734 -1.909", "H -0.232 -1.139 -3.518", "H 0.750 -2.591 -0.499", "H -0.341 -1.837 0.665", "H 1.961 -0.401 0.225", "H -0.639 1.643 -0.647", "H 1.421 1.881 0.136", "H 1.032 1.877 1.626", "H -0.523 0.403 2.407", "H 0.878 -0.188 2.092", "H -2.761 1.072 1.883", "H -1.898 0.534 0.708"], "saddle 2": ["O -2.501 -0.402 -1.862", "Si -1.605 0.333 -0.681", "O -0.226 1.106 -1.169", "O -1.517 -0.447 0.788", "C 0.099 -1.778 -1.058", "O 1.358 -0.986 -1.134", "O 0.510 2.958 0.845", "O 2.463 -0.508 1.285", "O -2.634 1.612 -0.386", "O 0.332 0.725 2.562", "H -2.090 -1.227 -2.161", "H 0.541 0.484 -1.271", "H -0.916 -1.193 0.469", "H -0.132 -2.106 -2.091", "H 0.342 -2.708 -0.504", "H 2.004 -1.391 -1.733", "H 0.470 2.277 1.554", "H 2.706 -1.367 1.660", "H 1.125 0.272 2.189", "H -2.302 2.293 0.216", "H 0.308 2.433 0.042", "H -0.408 0.337 2.044", "H 2.073 -0.716 0.394"], "the products' complex": ["O -2.207 1.203 0.738", "Si -0.962 0.359 0.051", "O -0.523 1.113 -1.377", "O -1.694 -1.076 -0.321", "C 0.512 -2.579 -2.601", "O 0.172 -2.840 -1.242", "O 0.345 0.237 0.947", "O 1.985 -1.708 0.423", "O 1.011 2.176 2.539", "O -1.360 3.438 2.107", "H 1.382 -0.917 0.636", "H -1.227 1.223 -2.033", "H -1.085 -1.769 -0.680", "H 1.433 -3.112 -2.893", "H -0.314 -2.933 -3.235", "H 0.904 -2.505 -0.661", "H 0.655 -1.499 -2.780", "H -1.195 4.204 1.537", "H 2.744 -1.334 -0.047", "H -1.958 2.042 1.197", "H 1.070 1.810 3.434", "H 0.773 1.391 1.939", "H -0.460 3.075 2.321"]}, "run_times": ["search by a learned potential (OrbMol-v2) plus a model of solvation, 3 runs (11 to 23 atoms): 67 to 1,339 s each on 16 vCPUs (AMD EPYC, Intel Xeon).", "convergence of saddles, with the descents to their ends, by B3LYP-D4 in C-PCM water, in PySCF, 2 runs (23 atoms): 339 to 466 s each on 8 vCPUs (AMD EPYC, Intel Xeon).", "relaxation of the lowest candidates by B3LYP-D4 in C-PCM water, in PySCF, 3 runs (23 atoms): 244 to 283 s each on 8 vCPUs (AMD EPYC, Intel Xeon).", "vibrations by B3LYP-D4 in C-PCM water, in PySCF, 5 runs (23 atoms): 365 to 665 s each on 16 vCPUs (AMD EPYC, Intel Xeon).", "relaxation of the lowest candidates by B3LYP-D4 in C-PCM water, in PySCF, 5 runs (3 to 12 atoms): 15 to 149 s each on 4 vCPUs (AMD EPYC).", "vibrations by B3LYP-D4 in C-PCM water, in PySCF, 5 runs (3 to 12 atoms): 7 to 205 s each on 4 vCPUs (AMD EPYC).", "search by a learned potential (OrbMol-v2) plus a model of solvation, 3 runs (3 to 9 atoms): 10 to 208 s each on 4 vCPUs (AMD EPYC).", "def2-TZVPD single points in PySCF, in four functionals in SMD water, and in ωB97M-V also in C-PCM and a vacuum, 10 runs (3 to 23 atoms): 18 to 582 s each on 4 vCPUs (AMD EPYC, Intel Xeon)."]}